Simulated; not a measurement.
{"formula": "SrCaN2", "space_group": "C2/m", "property": "electronic permittivity and Born charges", "method": {"name": "HSE06 perturbation theory, with the ions held, on the structure from r²SCAN, in its magnetic order and averaged over that order's domains", "program": "dft", "known_error": "In our tests of HSE06 on 15 magnetic insulators, beside four in which it gave no value or didn't finish, the electronic permittivity was typically 6% from the measured one, and no crystal's mean error was much over 10%, except in two compounds of Eu, whose values were 20 and 51% too high."}, "notes": ["The indices and the reflectance, at normal incidence, hold well below the gap and above the vibrations, and the polarisability is by Clausius and Mossotti's relation. A single permittivity is a mean over directions, and the single index and the reflectance follow from the mean electronic permittivity. The principal indices are listed lowest first, and the birefringence is their spread.", "Tensors have x along a and y in the plane of a and b, and a Born tensor is that of the atom at its site's listed position, with a row for each direction of the field. An element's sites are numbered in the structure's order.", "The structure's stability wasn't tested in HSE06.", "The remaining notes are on the crystal's structure and ground state.", "r²SCAN can choose the wrong magnetic order, or give one to a crystal that really has none."], "caution": "Some of these results are doubtful; see the notes after them.", "structure": {"cell": {"a": 13.348, "b": 3.723, "c": 6.477, "beta": 99.13}, "sites": [["Sr", "4i", 0.1387, 0, 0.3964], ["Ca", "4i", 0.3334, 0, 0.1266], ["N", "4i", 0.2593, 0, 0.7623], ["N", "4i", 0.4736, 0, 0.4119]], "relaxed_in": "r²SCAN", "starting_structure": "a calculated one, made by putting other elements into a structure from the Materials Project or the Crystallography Open Database and relaxing it with the learned potential PET-OMat"}, "values": {"electronic_permittivity": 5.51, "refractive_index": 2.35, "principal_refractive_indices": [2.191, 2.364, 2.478], "birefringence": 0.288, "reflectance_below_the_gap": 0.162, "electronic_polarisability_Å3_per_formula_unit": 11.4, "electronic_permittivity_tensor": [[4.8, 0, 0.06], [0, 5.59, 0], [0.06, 0, 6.14]], "born_charges_e": [{"site": "Sr", "mean": 2.09, "tensor": [[2.26, 0, -0.33], [0, 2.36, 0], [-0.22, 0, 1.64]]}, {"site": "Ca", "mean": 2.02, "tensor": [[1.5, 0, 0.28], [0, 2.07, 0], [0.5, 0, 2.49]]}, {"site": "N1", "mean": -2.83, "tensor": [[-2.12, 0, 0.14], [0, -3.27, 0], [0.11, 0, -3.09]]}, {"site": "N2", "mean": -1.28, "tensor": [[-1.64, 0, -0.09], [0, -1.16, 0], [-0.39, 0, -1.04]]}]}, "ground_state": {"method": "r²SCAN", "program": "dft", "energy_above_hull_meV_per_atom": 5, "magnetic_order": "antiferromagnetic"}, "notes_on_the_results": {"notes": ["Where the gap without exact exchange is narrow or closed, as it is here, HSE06's electronic permittivity can be far off.", "The remaining notes are on the crystal's structure and ground state.", "Where a spin is spread over several atoms, as here, the gap in r²SCAN was typically about half of HSE06's in our tests."]}, "run_times": {"this_property": ["HSE06 single point (16 atoms, 36 k-points, spin-polarised): 36 s on 16 vCPUs (AMD EPYC).", "HSE06 DFPT permittivity and Born charges with their ground state (16 atoms, 36 k-points, further k-points of its own for the field's response, spin-polarised): 6.0 min on 32 vCPUs (AMD EPYC).", "Together these used 3.4 vCPU-hours."]}}